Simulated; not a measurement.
{"formula": "Tl3PbCl5", "space_group": "P4_1", "property": "band gap", "method": {"name": "HSE06, without phonons or spin–orbit coupling, but for the values that name the coupling", "program": "dft", "known_error": "In our tests on ten halides of Tl or Pb, HSE06 without spin–orbit coupling missed the measured gap by 0.3 eV on average, either way."}, "notes": ["The change that spin–orbit coupling makes to the gap is from HSE06 made self-consistent with it.", "HSE06's band edges weren't searched for again with the coupling, so its gap with that may really be narrower.", "In our tests on five halides of Tl or Pb, HSE06's gap with the coupling was 0.4 to 1.0 eV narrower than the measured one.", "Coordinates of k are in the reciprocal axes of the conventional cell."], "caution": "The crystal's structure or ground state is in some doubt; see the notes after the results.", "structure": {"cell": {"a": 8.372, "c": 14.654}, "sites": [["Tl", "4a", -0.0007, 0.1819, 0], ["Tl", "4a", 0.1245, 0.3194, 0.5804], ["Tl", "4a", 0.1835, 0.3679, 0.2694], ["Pb", "4a", 0.2975, 0.5025, 0.8446], ["Cl", "4a", 0.0154, 0.3348, 0.7988], ["Cl", "4a", 0.0385, 0.8055, 0.9018], ["Cl", "4a", 0.1762, 0.6515, 0.6716], ["Cl", "4a", 0.1914, 0.4846, 0.0526], ["Cl", "4a", 0.3664, 0.5182, 0.4555]], "relaxed_in": "r²SCAN+rVV10", "starting_structure": "a measured one from the Crystallography Open Database"}, "values": {"band_gap_eV": 3.93, "gap_type": "direct", "valence_top_at": "M", "conduction_bottom_at": "M", "least_direct_gap_eV": 3.93, "band_gap_with_spin_orbit_eV": 3.43, "least_direct_gap_with_spin_orbit_eV": 3.43}, "ground_state": {"method": "r²SCAN+rVV10", "program": "dft", "energy_above_hull_meV_per_atom": 5, "band_gap_eV": 3.45, "band_gap_with_spin_orbit_eV": 2.93, "magnetic_order": "none"}, "notes_on_the_results": {"notes": ["The valence bands are as high at a point near k = (0.4, 0.33, 0), to within 0.01 eV.", "The remaining notes are on the crystal's structure and ground state.", "Another structure of this formula, one from the Materials Project in space group P2_12_12_1, lies 5 meV per atom below the crystal.", "The ground state's band edges weren't searched for again with spin–orbit coupling, so its gap with that may be too wide."]}, "run_times": {"this_property": ["HSE06 single point with band energies, 2 runs (36 atoms): 19 s (4 k-points, bands at 1 k-point) and 88 s (8 k-points, bands at 4 k-points) on 32 vCPUs (AMD EPYC).", "HSE06+SOC single point with band energies (36 atoms, 4 k-points, bands at 1 k-point): 2.1 min on 32 vCPUs (AMD EPYC).", "Together these used 2.1 vCPU-hours."]}}